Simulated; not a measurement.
{"formula": "Na6GaP3", "space_group": "P-1", "property": "refractive index and optical absorption", "method": {"name": "r²SCAN by independent particles, moved to HSE06's gap, without excitons, local fields, phonons or spin–orbit coupling", "program": "dft", "known_error": "In our tests on 54 crystals with direct gaps over 1.2 eV, it missed the refractive index measured below the gap by 3% on average, while Abbe numbers were about a quarter too high, and absorption near the edge was often only half the measured."}, "notes": ["The onsets share the error of HSE06's gap. In our tests on 150 semiconductors to which it gave 1 to 4 eV, HSE06 missed the measured gap by 0.3 eV on average, and was up to about 1 eV too narrow in ionic ones.", "The remaining notes are on the crystal's structure and ground state.", "The gap in r²SCAN is typically 20 to 30% too narrow, by our tests."], "caution": "Some of these results are doubtful; see the notes after them.", "structure": {"cell": {"a": 7.894, "b": 7.956, "c": 16.793, "alpha": 94.3, "beta": 94.99, "gamma": 119.66}, "sites": [["Na", "2i", 0.0228, 0.3284, 0.0675], ["Na", "2i", 0.0432, 0.728, 0.3033], ["Na", "2i", 0.1031, 0.0809, 0.1963], ["Na", "2i", 0.1646, 0.4758, 0.4316], ["Na", "2i", 0.2102, 0.9281, 0.6975], ["Na", "2i", 0.2318, 0.2312, 0.5571], ["Na", "2i", 0.2449, 0.8724, 0.5013], ["Na", "2i", 0.2882, 0.6583, 0.8025], ["Na", "2i", 0.3103, 0.0191, 0.0582], ["Na", "2i", 0.3629, 0.7457, 0.1951], ["Na", "2i", 0.3715, 0.6261, 0.9991], ["Na", "2i", 0.4482, 0.4716, 0.3058], ["Ga", "2i", 0.29, 0.2916, 0.8742], ["Ga", "2i", 0.4529, 0.1238, 0.3745], ["P", "2i", 0.0113, 0.3178, 0.8815], ["P", "2i", 0.1544, 0.1142, 0.3798], ["P", "2i", 0.2405, 0.5944, 0.6182], ["P", "2i", 0.303, 0.0068, 0.8817], ["P", "2i", 0.4143, 0.4189, 0.1307], ["P", "2i", 0.4455, 0.8257, 0.371]], "relaxed_in": "r²SCAN", "starting_structure": "a calculated one from the Open Quantum Materials Database"}, "values": {"refractive_index_at_long_wavelengths": 2.53, "electronic_permittivity": 6.4, "refractive_index_at_589_nm": 3.01, "refractive_index_at_589_nm_by_polarisation": {"perpendicular to the ab plane": 2.63, "at 21° from b": 3.18, "at 8° from a": 3.2}, "birefringence_at_long_wavelengths": 0.339, "birefringence_at_589_nm": 0.568, "abbe_number": null, "onset_of_direct_absorption_at_1_per_μm_eV": 1.85, "onset_above_band_gap_eV": 0.06, "onset_of_direct_absorption_at_10_per_μm_eV": 2.55, "direct_absorption_at_589_nm_per_μm": 3.8, "efficiency_of_an_ideal_solar_cell_0.5_μm_thick_by_direct_absorption_percent": 24.7}, "ground_state": {"method": "r²SCAN", "program": "dft", "energy_above_hull_meV_per_atom": 0, "magnetic_order": "none"}, "notes_on_the_results": {"notes": ["Every transition is moved up by 0.22 eV, which makes the least direct gap 1.81 eV, as in HSE06. That is also its band gap, to within 0.02 eV.", "The transition across r²SCAN's least direct gap, at Γ, is allowed: its Kane energy 2|p|²/m is 3.52 eV, as a mean over polarisations. That is summed over the 2 transitions within about 0.03 eV of the lowest. Another strong transition lies only 0.11 eV higher, and isn't counted.", "Some polarisation reaches 1 per μm at 1.83 eV, and at 2.27 eV all of them do, a spread of 0.43 eV. The first polarisation lies at 50° from a and the last nearly perpendicular to the ab plane, 90° apart.", "Up to 9 eV, the mean ε₂, smoothed by 0.1 eV, has peaks of 9.2 at 3.6 eV and 8.1 at 5.1 eV.", "Light of 589 nm lies above the direct gap, so the index there is the real part of a complex one, which we haven't tested and which can change fast with the wavelength. The mean index rises by 0.4072 from 656 to 486 nm, for an Abbe number of 5.0, which doesn't count, since the crystal absorbs at or near those wavelengths.", "Sunlight (AM1.5G) offers 19.7 mA/cm² above the band gap of 1.80 eV, of which a film 500 nm thick on a mirror, with no reflection at its front, absorbs 17.9. With only the radiative loss of a perfect absorber with that gap, a film's efficiency would be 24.7%."]}, "run_times": {"this_property": ["HSE06 single point with band energies (40 atoms, 9 k-points, bands at 10 k-points): 53 s on 32 vCPUs (AMD EPYC).", "r²SCAN single point with independent-particle optics (40 atoms, 24 k-points, 12-point k-mesh for the optics, 332 bands, k·p interpolation between the k-points): 86 s on 16 vCPUs (AMD EPYC).", "r²SCAN single point with independent-particle optics (40 atoms, 24 k-points, 1 k-point for the optics, 66 empty bands): 33 s on 16 vCPUs (AMD EPYC).", "Together these used 60 vCPU-minutes."]}}